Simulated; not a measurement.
{"property": "capture of carriers at a defect's level", "host": "wurtzite AlN", "formula": "AlN", "space_group": "P6_3mc", "defect": "Be on a site of Al next to C on a site of N", "symbol": "Be_Al–C_N", "level": "(-1/-2)", "series": ["Capture at the levels of Be_Al–C_N in wurtzite AlN", "Capture at the (-1/-2) level of Be_Al in wurtzite AlN, alone and with a neighbouring defect", "Capture at the (-1/-2) level of C_N in wurtzite AlN, alone and with a neighbouring defect"], "method": "Every value is calculated by DFT, and not measured, in our plane-wave PAW DFT code. Each is under its method's name: the screened hybrid HSE06; DD-r²SCAN, which is r²SCAN with a share of 1/ε∞ = 0.236 of unscreened exact exchange; the middle-range hybrid HISS; or plain r²SCAN, whose gap is too narrow. The cell has 160 sites, on r²SCAN's lattice, with one mean-value k-point and smooth cutoffs centred on 480 eV (HSE06 and HISS) and 510 eV (DD-r²SCAN and r²SCAN). Each charge's start came from a search of many sites, shapes and spins in r²SCAN and HSE06, on an earlier build. HSE06 relaxed those starts. To find two states that a downhill path joins, one charge's structure is then given the other charge and relaxed. Each method relaxed both states at those spins, and followed each along the line through the minima, with closed shells kept unpolarised. Lower electronic states were searched for at both minima's structures, and not at the other points. The points take a looser SCF tolerance than the default, which moved a test's energy by under 0.2 meV. Where the carrier leaves its orbital on the defect, the difference of the two curves is extended as a straight line. Levels have Kumagai and Oba's correction (Phys. Rev. B 89, 195205), and count from that method's own band edges. The ions beyond the cell are added, as a second vibration that a point charge displaces, to the relaxation energies, Huang–Rhys factors, light, barriers and cross-sections. Cross-sections follow Alkauskas, Yan and Van de Walle (Phys. Rev. B 90, 075202), on each method's anharmonic curves. All take HSE06's electron–phonon coupling with the bands within 26 meV of the edge, uncorrected for the cell's charge, and a point charge's Sommerfeld factor at HSE06's harmonic mean mass. That analysis is by our own code. There is no spin–orbit coupling, dispersion term, vibrational entropy or narrowing of the gap by vibrations.", "lab_check": {"result": "This kind missed most of the marks that were set before it was compared with measurements. Only its levels passed. The figures are HSE06's, mostly for Si, Ge and GaN, and no gate oxide or silicon nitride was checked.", "levels": "Passed in HSE06 and DD-r²SCAN, and missed in the other two. 55 of 57 were found, and missed by 0.13 eV on average (10% of the gap), and by up to 0.67. DD-r²SCAN's missed by 0.13, HISS's by 0.18 and r²SCAN's by 0.28. Differences within a host missed by 0.14 eV, which is 90% of their mean size, though those over 0.2 eV had the right sign in 93% of pairs. The only three in oxides (Ga₂O₃ and ZnO) were all about 0.4 eV too shallow (34 to 71% of their depth). HSE06's gaps of GaN and AlN are 8% too narrow, and the other hybrids' 5 to 16% too wide. Oxides' gaps may be further off.", "relaxation_energies": "Missed. 20 were too large by 0.17 eV on average (53% of the measured mean), as an offset and not a factor, and the other hybrids' were larger still. In GaN about 0.07 eV of that comes from how the measured ones are defined. Changes within a host were good to 28%, and those over 0.1 eV had the right sign in 96% of pairs. Ten phonon energies were 37% too low, largely as they leave out the ions beyond the cell.", "light": "Missed. All 16 energies were too low, by 0.45 eV on average (17%; DD-r²SCAN's missed by 12% and HISS's by 11%) and by up to 1.3 in ZnO, though changes over 0.2 eV within a host all had the right sign. Ten widths in GaN were within 11% on average, but their order was unreliable.", "cross_sections": "Missed badly. 30 of 44 got a value. The 16 that release under three times their relaxation energy were off by a median factor of 10, and by up to 10⁵. The other 14 were off by a median factor of about 6,000, and by up to 10¹⁰ or more, nearly all too low, as were all 7 at attractive centres.", "barriers": "Missed. The cross-sections' own had a value for only 11, which missed by 0.02 eV on average, or as much as their size. Of the 16 classical barriers on the curves, 8 were under 0.1 eV, and the rest were 0.12 to 2.3 eV. So a high barrier or a small cross-section here doesn't show that the real capture is slow."}, "known_error": "A random sample, of 69 levels of 25 defects, was repeated in HSE06 in a cell about twice as large, at one k-point. In gaps over 2 eV the levels moved by 0.3% of the gap on average, the relaxation energies by 1.5% of their mean and the barriers by 5% of theirs. In narrower gaps those were 1.3%, 7% and 27%, the last mostly in a few cases. Cross-sections typically moved under twofold, but at worst by over 10⁵ (in Ge). By the later, fuller set of those repeats, about one in nine distances between the minima, and one in seven Huang–Rhys factors, moved by 10% or more. Searching 26 crossings in all coordinates changed their barriers by about 20% of their mean, and lowered 5 by over 0.1 eV. In a small cell, VASP's HSE06 repeated 172 sums of the two relaxation energies to 0.3% of their mean in the wider gaps, and to 0.5% in the narrower. In one more it ended in another electronic state, and was 55% higher. A barrier that rests on an extended curve is rough. Searching 61 defects again, with three times the random moves, found a lower state at 7 of their 183 stable charges (4%).", "definitions": "Q is the mass-weighted distance along the straight line from the higher charge's minimum (x = 0) to the lower's (x = 1). A charge's relaxation energy is its energy at the other's structure above its own minimum. Its phonon energy is from the cell's curvature along Q about that minimum, and its Huang–Rhys factor counts the phonons in its relaxation. A barrier on the curves is the least classical energy at which the two states meet, with the carrier at its band's edge. Tunnelling or a crossing off the line can make a real activation energy far lower, and a repulsive centre's field adds to it. Marcus's is (released − λ)²/4λ, for the mean relaxation energy λ, where the two are within twofold. A capture is inverted if it releases more than the final charge's relaxation energy. Light's energies are vertical ones, between the level and that band's edge. They're given where they lie in the gap and both charges keep the carrier on the defect, and don't show that it glows. A width is at half height, for a Gaussian. It takes one vibration along the line for all those in the cell, and so is narrower than they would give wherever soft and stiff ones both take part. A cross-section is for direct capture by many phonons alone, into one final structure, and is the coefficient over √(3kT/m), with the density-of-states mass. It leaves out capture through excited or hydrogen-like states, other vibrations, Auger capture and light, so a real one can be far larger. The carrier is taken to be in its band, though many oxides trap holes by themselves. A host's atom between the sites, with an empty site beside it, has sometimes just swung aside by about 1 Å, with its bonds whole. A small v is a vacancy.", "notes_with_values_in_HSE06_unless_they_name_another_method": ["Some of these results are doubtful; see the notes after them."], "band_gap_eV": {"HSE06": 5.59, "DD-r²SCAN": 6.65, "HISS": 6.62, "r²SCAN": 4.91}, "level_above_valence_band_eV": {"HSE06": 2.86, "DD-r²SCAN": 3.48, "HISS": 3.45, "r²SCAN": 2.37}, "distance_between_the_minima_u½Å": {"HSE06": 1.32, "DD-r²SCAN": 1.35, "HISS": 1.38, "r²SCAN": 1.28}, "longest_move_of_an_atom_Å": {"HSE06": 0.23, "DD-r²SCAN": 0.25, "HISS": 0.26, "r²SCAN": 0.22}, "part_of_each_relaxation_energy_from_ions_beyond_the_cell_eV": 0.2, "states": [{"charge": -1, "net_spin_μB": 1, "structure_in_HSE06": "One Be lies on a 4-fold site of Al, with 3 N at 1.76 Å and 1 C at 2.17 Å. One C lies on a 4-fold site of N, with 3 Al at 1.91 to 1.93 Å and 1 Be at 2.17 Å. Those two atoms are 2.17 Å apart.", "relaxation_energy_eV": {"HSE06": 1.02, "DD-r²SCAN": 1.1, "HISS": 1.16, "r²SCAN": 0.96}, "phonon_energy_meV": {"HSE06": 60, "DD-r²SCAN": 61, "HISS": 62, "r²SCAN": 60}, "Huang_Rhys_factor": {"HSE06": 15.0, "DD-r²SCAN": 16.0, "HISS": 17.0, "r²SCAN": 14.0}}, {"charge": -2, "net_spin_μB": 0, "structure_in_HSE06": "One Be lies on a 4-fold site of Al, with 1 C at 1.79 Å and 3 N at 1.86 to 1.88 Å. One C lies on a 4-fold site of N, with 1 Be at 1.79 Å and 3 Al at 1.88 to 1.91 Å. Those two atoms are 1.79 Å apart.", "relaxation_energy_eV": {"HSE06": 1.14, "DD-r²SCAN": 1.21, "HISS": 1.27, "r²SCAN": 1.1}, "phonon_energy_meV": {"HSE06": 77, "DD-r²SCAN": 78, "HISS": 79, "r²SCAN": 77}, "Huang_Rhys_factor": {"HSE06": 14.0, "DD-r²SCAN": 15.0, "HISS": 15.0, "r²SCAN": 14.0}}], "electron_capture": {"reaction": "Be_Al–C_N(-1) + e⁻ → Be_Al–C_N(-2)", "centre": "repulsive", "energy_released_eV": {"HSE06": 2.73, "DD-r²SCAN": 3.17, "HISS": 3.17, "r²SCAN": 2.53}, "Marcus's_barrier_eV": {"HSE06": 0.63, "DD-r²SCAN": 0.87, "HISS": 0.79, "r²SCAN": 0.55}, "emitted_light_eV": {"HSE06": 1.59, "DD-r²SCAN": 1.95, "HISS": 1.9, "r²SCAN": 1.43}, "its_width_at_0_K_eV": {"HSE06": 0.67, "DD-r²SCAN": 0.68, "HISS": 0.69, "r²SCAN": 0.66}, "absorbed_light_that_frees_the_carrier_eV": {"HSE06": 3.75, "DD-r²SCAN": 4.27, "HISS": 4.33, "r²SCAN": 3.49}, "direct_multiphonon_cross_section_at_300_K_cm²": {"HSE06": 1.9e-24, "DD-r²SCAN": "under 1e-24", "HISS": "under 1e-24", "r²SCAN": 9.6e-24}, "in_HSE06": {"coupling_eV_per_u½Å": 0.0018, "coupling_taken_at": "Be_Al–C_N(-2)", "Sommerfeld_factor_at_300_K": 0.0077, "coefficient_at_300_K_cm³_per_s": 4e-17, "cross_section_cm²": {"150 K": "under 1e-24", "450 K": 1.2e-23}, "its_activation_energy_near_300_K_eV": 0.1}}, "hole_capture": {"reaction": "Be_Al–C_N(-2) + h⁺ → Be_Al–C_N(-1)", "centre": "attractive", "energy_released_eV": {"HSE06": 2.86, "DD-r²SCAN": 3.48, "HISS": 3.45, "r²SCAN": 2.37}, "barrier_rests_on_an_extended_curve_in": "HSE06, DD-r²SCAN, HISS and r²SCAN", "Marcus's_barrier_eV": {"HSE06": 0.74, "DD-r²SCAN": 1.16, "HISS": 1.03, "r²SCAN": 0.44}, "emitted_light_eV": {"HSE06": 1.85, "DD-r²SCAN": 2.38, "HISS": 2.29, "r²SCAN": 1.42}, "its_width_at_0_K_eV": {"HSE06": 0.62, "DD-r²SCAN": 0.65, "HISS": 0.67, "r²SCAN": 0.59}, "absorbed_light_that_frees_the_carrier_eV": {"HSE06": 4.0, "DD-r²SCAN": 4.69, "HISS": 4.72, "r²SCAN": 3.47}, "doubts_on_the_cross_section": "An attractive centre often captures much faster through its hydrogen-like states.", "direct_multiphonon_cross_section_at_300_K_cm²": {"HSE06": 5.8e-20, "DD-r²SCAN": 1.4e-22, "HISS": 9.4e-22, "r²SCAN": 5.9e-18}, "its_range_among_the_hybrids_in_decades": 2.6, "in_HSE06": {"coupling_eV_per_u½Å": 0.026, "coupling_taken_at": "Be_Al–C_N(-1)", "Sommerfeld_factor_at_300_K": 32.0, "coefficient_at_300_K_cm³_per_s": 5.4e-13, "cross_section_cm²": {"150 K": 7.5e-20, "450 K": 9.6e-20}, "its_activation_energy_near_300_K_eV": 0.01}}, "agreement_between_methods": {"the_level_lies": {"in the gap's upper half": "HSE06, DD-r²SCAN and HISS", "in the gap's lower half": "r²SCAN"}, "the_lower_barrier_on_the_curves_is": {"the electron's": "HSE06, DD-r²SCAN, HISS and r²SCAN"}, "the_electron's_capture_is": {"inverted": "HSE06, DD-r²SCAN, HISS and r²SCAN"}, "the_hole's_capture_is": {"inverted": "HSE06, DD-r²SCAN, HISS and r²SCAN"}, "range_of_λ_among_the_hybrids_as_percent_of_its_mean": 12}, "atoms_in_HSE06": {"orbital_that_takes_the_carrier": "By Löwdin's projections at x = 0.5 and one k-point, which can make like atoms differ, it has 63% on C1 (mostly p) and 5% on Be1 (mostly p), and 1% on the half of the atoms that is furthest from the defect.", "bonds_and_near_distances_that_change_most_Å_from_-1_to_-2": ["Be1–C1 2.171 → 1.788", "N2–Be1 1.759 → 1.880", "N3–Be1 1.760 → 1.879", "N1–Be1 1.756 → 1.856", "Al5–N4 1.952 → 1.997", "N1–Al4 1.871 → 1.840"], "columns": "atom | place at x = 0, in Å from the defect's middle | move to x = 1, in Å | moments at x = 0 and 1, in μB | Bader charges likewise", "nearest_atoms": ["Be1 | 0.00 -1.03 0.34 | 0.00 0.22 -0.05 | 0.08 0.00 | 1.71 1.70", "C1 | 0.00 1.03 -0.34 | 0.00 -0.14 0.08 | 0.54 0.00 | -2.38 -3.05", "N2 | 1.50 -1.69 -0.31 | 0.04 -0.03 -0.01 | 0.03 0.00 | -2.47 -2.47", "N3 | -1.50 -1.69 -0.31 | -0.03 -0.03 -0.01 | 0.03 0.00 | -2.48 -2.47", "Al1 | -1.60 1.88 0.28 | 0.06 -0.02 -0.03 | 0.04 0.00 | 2.45 2.44", "Al2 | 1.60 1.88 0.28 | -0.06 -0.02 -0.03 | 0.04 0.00 | 2.45 2.44", "Al3 | 0.00 0.96 -2.27 | 0.00 0.00 0.11 | 0.04 0.00 | 2.45 2.44", "Al4 | -1.54 -1.69 2.70 | 0.01 -0.01 0.00 | 0.00 0.00 | 2.48 2.48", "Al5 | 0.00 0.97 2.64 | 0.00 -0.01 -0.05 | 0.01 0.00 | 2.48 2.48", "N4 | 0.00 0.99 4.59 | 0.00 0.01 -0.01 | 0.00 0.00 | -2.48 -2.48"]}, "curves_in_HSE06": {"columns": "x | Q in u½Å | the cell's energy in eV above its own minimum, of Be_Al–C_N(-1) | of Be_Al–C_N(-2). Brackets mark a point that the curve leaves out, as one charge's electrons are changing their state there or before it, and a dash one that wasn't obtained.", "points": ["-1.92 | -2.52 | 2.595 | 6.087", "-1.40 | -1.84 | 1.396 | 4.362", "-0.91 | -1.19 | 0.594 | 2.938", "-0.43 | -0.56 | 0.134 | 1.771", "0.00 | 0.00 | 0.000 | 0.941", "0.25 | 0.33 | 0.047 | 0.558", "0.50 | 0.66 | 0.193 | 0.263", "0.75 | 0.99 | 0.446 | 0.070", "1.00 | 1.32 | 0.815 | 0.000", "1.36 | 1.79 | (1.347) | 0.177", "1.65 | 2.17 | – | 0.644", "1.91 | 2.52 | – | 1.452", "2.16 | 2.84 | – | 2.664"]}, "host_crystal": {"primitive_cell_Å": ["3.1071 0.0000 0.0000", "-1.5536 2.6908 0.0000", "0.0000 0.0000 4.9789"], "supercell_matrix": [[-4, 0, 0], [1, -2, 2], [2, 5, 0]], "nearest_image_Å": 12.4, "means_over_directions_in_r²SCAN": {"optical_permittivity": 4.24, "static_permittivity": 8.23, "mean_longitudinal_optical_phonon_meV": 113}, "masses_of_one_band_and_valley_in_HSE06": {"electron": {"density_of_states": 0.3, "harmonic_mean": 0.3}, "hole": {"density_of_states": 1.6, "harmonic_mean": 0.64}}}, "notes_on_the_results": {"notes_with_values_in_HSE06_unless_they_name_another_method": ["In the search for starts this pair at -2 lay above its separated parts at every Fermi level, so there it isn't bound, and would last only while they can't move.", "When the lowest Be_Al–C_N(-1) was given an electron, it relaxed to a state 0.08 eV above the lowest Be_Al–C_N(-2)."]}, "run_times": ["HSE06 relaxation and search for lower electronic states in our DFT code, 4 runs (160 atoms): 18 to 32 s each on one H100.", "HSE06 in our DFT code: both charges' relaxations, the points of both curves, and the searches for lower electronic states (160 atoms): 140 s on one H100.", "HSE06 relaxation of the perfect supercell, and band edges in the primitive cell, in our DFT code (160 atoms): 16 s on one H200.", "HSE06 electron–phonon couplings with the band edges in our DFT code (160 atoms): 95 s on one H100.", "DD-r²SCAN in our DFT code: both charges' relaxations, the points of both curves, and the searches for lower electronic states (160 atoms): 181 s on one H100.", "DD-r²SCAN relaxation of the perfect supercell, and band edges in the primitive cell, in our DFT code (160 atoms): 17 s on one H200.", "HISS in our DFT code: both charges' relaxations, the points of both curves, and the searches for lower electronic states (160 atoms): 271 s on one H100.", "HISS relaxation of the perfect supercell, and band edges in the primitive cell, in our DFT code (160 atoms): 34 s on one H200.", "r²SCAN in our DFT code: both charges' relaxations, the points of both curves, and the searches for lower electronic states (160 atoms): 534 s on 32 vCPUs (AMD EPYC 9755).", "r²SCAN relaxation of the perfect supercell, and band edges in the primitive cell, in our DFT code (160 atoms): 12 s on one H200."]}